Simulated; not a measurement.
{"property": "hyperfine couplings of a paramagnetic defect, as ESR and ENDOR would see them", "host": "cubic BN", "formula": "BN", "defect": "Mg on a site of B next to Mg on a site of B", "symbol": "Mg_B–Mg_B", "charge": -1, "spin_S": "1/2", "method": "Every coupling is calculated by DFT, and not measured, in the plane-wave PAW program VASP 6.6.1 (a patched build), with the tensors as in Szász, Hornos, Marsman and Gali (Phys. Rev. B 88, 075202). Each is under its method's name: the screened hybrid HSE06; DD-PBE0, an unscreened hybrid with a share of 1/ε∞ = 0.224 of exact exchange (with ε∞ from r²SCAN in our DFT code); the meta-GGA r²SCAN; or the GGA PBEsol. With less exact exchange a trapped carrier tends to spread further. The cell has 216 sites, on r²SCAN's lattice from our DFT code, with the Γ point alone, a cutoff of 405 eV and the PAW files B, Mg_pv and N. The starting structure and the spin came from an earlier search over sites, shapes and spins, in r²SCAN and HSE06 in our DFT code. HSE06 relaxed it at that spin, aiming at forces under 0.05 eV/Å. Each method was then made self-consistent at that one structure and spin, from HSE06's orbitals. The contact term includes VASP's perturbative term for the core's polarisation at B and N, which VASP finds with a GGA's potential in every method. It leaves out the frozen core's polarisation at Mg. The calculation is scalar-relativistic, with no spin–orbit coupling, and so has no g shift and no orbital term. It has no vibrations either. Nuclear spins, moments and abundances are from EasySpin's table, after Stone (IAEA INDC(NDS)-0658 and 0650).", "lab_check": "For nuclei other than transition-metal guests' own, the method passed its check against 73 measured couplings of 45 centres: HSE06's median error in a coupling's size was 7%, with 65 within 30%. DD-PBE0's was 7%, r²SCAN's 10% and PBEsol's 19%. HSE06's median error in 16 measured quadrupole couplings' sizes was 8%, and 58 of 71 centres had the point group of their source's model. Signs weren't checked, and many of the measured values were read from abstracts or from others' tables. Another 8 measured centres have no finished calculation.", "known_error": "In tests in HSE06 on a few centres, the largest coupling of the atom with the most spin changed by up to 7% in a cell twice as large (5 centres, in SiC, AlN, Si₃N₄ and HfO₂), by up to 3% with a higher cutoff and finer grids (9 centres), and by under 1% when relaxed further (10). In the first two of those tests, weaker couplings changed by up to 11% and 6%. All of those were at the Γ point. For five more centres in smaller cells of InGaZnO₄, In₂O₃ and ZnO, three of them at a mean-value point, the higher cutoff and finer grids changed none by over 4%. In narrower gaps the spin reaches further, and the errors are larger: for Se⁺ in Si, in PBEsol, 512 sites on a mesh changed the nearest Si's coupling by about 20%, and a weaker one by over a factor of two. Each PAW file was tested on a few small radicals or free ions, against all-electron X2C in PySCF in the same functional, with the coupling's operator by our own code. Each isotope below has VASP's error in a for the worst test with s-like spin, and for the worst with pure p or d spin, whose a comes from polarisation alone, where there was such a test. Those errors are percentages of the all-electron HSE06 value, and a positive one lies on the side away from zero. With p or d spin, much of r²SCAN's and PBEsol's difference from HSE06 in a is this error in the core's treatment, so b and the atoms' spins compare the functionals more fairly. The field gradients weren't tested in that way. Quadrupole couplings of B, Zn, Ga, Ge and In may be somewhat off. Searching 61 defects again, with three times the random moves, found a lower state at 7 of their 183 stable charges (4%).", "definitions": "Couplings are for H = S·A·I, with the state's whole spin S, and include the sign of the isotope's magnetic moment. The isotropic part a is the contact term. The axial part b is half of the dipolar principal value of largest size, so an axial tensor has a + 2b along its axis and a − b across it. At g = 2, 28.0 MHz splits a line by 1 mT. Vzz is the electric field gradient's principal value of largest size, and η is |Vxx − Vyy|/|Vzz|. In the methods other than HSE06, b and Vzz are from the principal values whose axes lie nearest to HSE06's. An atom's spin is the net spin, in electrons, of all the space that is nearer to it than to any other atom, so a vacancy's is shared among its neighbours. The parts by angular momentum are those within its PAW sphere, which misses much of a diffuse orbital and can take in some of a neighbour's. Places are in Å from the defect's middle. They and the axes are in the Cartesian frame of the primitive cell below. A small v is a vacancy.", "structure_in_HSE06": {"in_words": "One Mg lies on a 4-fold site of B, with 4 N at 1.82 to 1.86 Å. One Mg lies on a 4-fold site of B, with 4 N at 1.82 to 1.86 Å. Those two atoms are 2.59 Å apart.", "atoms_as_element_x_y_z_spin": ["Mg 0.92 -0.92 0.00 0.02", "Mg -0.92 0.92 0.00 0.02", "N -1.96 -0.18 1.01 0.00", "N 0.18 1.96 1.01 0.00", "N -0.18 -1.96 1.01 0.00", "N 1.96 0.18 1.01 0.00", "N -1.94 1.94 -1.14 0.09", "N 1.94 -1.94 -1.14 0.09", "N 0.00 0.00 -1.34 0.56"]}, "spin_on_all_atoms_by_element": {"HSE06": {"B": -0.02, "Mg": 0.03, "N": 0.99}, "DD-PBE0": {"B": -0.02, "Mg": 0.03, "N": 0.99}, "r²SCAN": {"B": -0.03, "Mg": 0.03, "N": 1.0}, "PBEsol": {"B": 0.02, "Mg": 0.03, "N": 0.95}}, "isotopes": {"²⁵Mg": {"I": "5/2", "γ/2π_MHz/T": -2.608, "Q_barn": 0.199, "natural_abundance_percent": 10.0, "tests_on_radicals": {"with s-like spin": {"all_electron_a_in_HSE06_MHz": -177, "VASP's_error_percent": {"HSE06": 0, "r²SCAN": -6, "PBEsol": 0}}, "VASP's_error_in_b_in_HSE06_percent": 1}}, "¹⁴N": {"I": "1", "γ/2π_MHz/T": 3.078, "Q_barn": 0.02044, "natural_abundance_percent": 99.632, "tests_on_radicals": {"with s-like spin": {"all_electron_a_in_HSE06_MHz": 127, "VASP's_error_percent": {"HSE06": 2, "r²SCAN": 13, "PBEsol": 5}}, "with pure p spin": {"all_electron_a_in_HSE06_MHz": 26.2, "VASP's_error_percent": {"HSE06": 6, "r²SCAN": 67, "PBEsol": 22}}, "VASP's_error_in_b_in_HSE06_percent": 3}}, "¹¹B": {"I": "3/2", "γ/2π_MHz/T": 13.663, "Q_barn": 0.04059, "natural_abundance_percent": 80.1, "tests_on_radicals": {"with s-like spin": {"all_electron_a_in_HSE06_MHz": 375, "VASP's_error_percent": {"HSE06": 1, "r²SCAN": 2, "PBEsol": 4}}, "with pure p spin": {"all_electron_a_in_HSE06_MHz": -22.0, "VASP's_error_percent": {"HSE06": 99, "r²SCAN": -81, "PBEsol": 5}}, "VASP's_error_in_b_in_HSE06_percent": 2}}}, "about_the_shells": "No symmetry was imposed on the runs. The approximate point group has those of the crystal's operations that keep the nearby atoms within 0.07 Å (0.2 Å in a flexible network, if its bonds match), and the main spins and their couplings within 15%, in HSE06 or on a mesh if one was run. Spins and tensors are averaged over it, since the supercell and its k-point often have less symmetry than the defect. Where they split like nuclei by more than that, the group found is too low. A shell is the nuclei of one element that lie about as far from the defect's middle and whose principal values match within about 5% of the largest, by symmetry or by chance. Its values are their mean, and its place, neighbours and axis are those of one of them. Only the defect's own atoms, those with the most spin and the most strongly coupled are given, and none that lies nearly as close to the defect's image in the next cell. The values are for one frozen structure, whose spin can be gathered on fewer atoms than ESR finds. A real centre that hops or tunnels between like distortions shows their average, and one on another of the host's sites may differ.", "approximate_point_group": "C2v", "shells": [{"nucleus": "²⁵Mg", "count": 2, "role": "the defect's own", "place_Å": "0.92 -0.92 0.00", "from_the_nearest_atom_with_the_most_spin_Å": 1.86, "neighbours": "4 N at 1.82 to 1.86 Å", "spin_on_each_atom": {"HSE06": 0.016, "DD-PBE0": 0.016, "r²SCAN": 0.015, "PBEsol": 0.016}, "spin_in_its_sphere_in_HSE06": {"s": -0.002, "p": 0.007, "d": 0.009}, "isotropic_a_MHz": {"HSE06": 5.89, "DD-PBE0": 5.82, "r²SCAN": 4.93, "PBEsol": 3.4}, "axial_b_MHz": {"HSE06": -2.1, "DD-PBE0": -2.07, "r²SCAN": -1.84, "PBEsol": -1.64}, "principal_values_in_HSE06_MHz": [8.06, 7.93, 1.68], "axis_of_b_in_HSE06": "-0.59 0.59 -0.55", "quadrupole_coupling_eQVzz/h_MHz": {"HSE06": 17.1, "DD-PBE0": 16.9, "r²SCAN": 16.1, "PBEsol": 15.1}, "η_in_HSE06": 0.08}, {"nucleus": "¹⁴N", "count": 1, "role": "the one with the most spin in HSE06", "place_Å": "0.00 0.00 -1.34", "neighbours": "2 B at 1.46 Å and 2 Mg at 1.86 Å", "spin_on_each_atom": {"HSE06": 0.556, "DD-PBE0": 0.544, "r²SCAN": 0.469, "PBEsol": 0.385}, "spin_in_its_sphere_in_HSE06": {"s": 0.015, "p": 0.409}, "isotropic_a_MHz": {"HSE06": 19.3, "DD-PBE0": 17.9, "r²SCAN": 28.1, "PBEsol": 8.74}, "core's_part_of_a_in_HSE06_MHz": -30.2, "axial_b_MHz": {"HSE06": 30.6, "DD-PBE0": 29.9, "r²SCAN": 26.1, "PBEsol": 20.9}, "principal_values_in_HSE06_MHz": [80.4, -11.5, -11.1], "axis_of_b_in_HSE06": "-0.71 0.71 0.00", "quadrupole_coupling_eQVzz/h_MHz": {"HSE06": -3.62, "DD-PBE0": -3.55, "r²SCAN": -3.11, "PBEsol": -2.58}, "η_in_HSE06": 0.94}, {"nucleus": "¹¹B", "count": 2, "place_Å": "-0.93 -0.93 -1.97", "from_the_nearest_atom_with_the_most_spin_Å": 1.46, "neighbours": "4 N at 1.46 to 1.60 Å", "spin_on_each_atom": {"HSE06": -0.008, "DD-PBE0": -0.007, "r²SCAN": -0.008, "PBEsol": 0.0}, "spin_in_its_sphere_in_HSE06": {"s": -0.004, "p": -0.014}, "isotropic_a_MHz": {"HSE06": -19.8, "DD-PBE0": -19.1, "r²SCAN": -19.9, "PBEsol": -10.7}, "core's_part_of_a_in_HSE06_MHz": 2.34, "axial_b_MHz": {"HSE06": 2.31, "DD-PBE0": 2.25, "r²SCAN": 1.83, "PBEsol": 1.51}, "principal_values_in_HSE06_MHz": [-23.1, -21.1, -15.2], "axis_of_b_in_HSE06": "0.63 0.63 0.44", "quadrupole_coupling_eQVzz/h_MHz": {"HSE06": -0.48, "DD-PBE0": -0.49, "r²SCAN": -0.6, "PBEsol": -0.65}, "η_in_HSE06": 0.95}, {"nucleus": "¹⁴N", "count": 2, "place_Å": "1.94 -1.94 -1.14", "from_the_nearest_atom_with_the_most_spin_Å": 2.75, "neighbours": "3 B at 1.51 to 1.53 Å and 1 Mg at 1.84 Å", "spin_on_each_atom": {"HSE06": 0.09, "DD-PBE0": 0.092, "r²SCAN": 0.106, "PBEsol": 0.115}, "spin_in_its_sphere_in_HSE06": {"s": 0.003, "p": 0.071}, "isotropic_a_MHz": {"HSE06": 5.32, "DD-PBE0": 5.1, "r²SCAN": 7.03, "PBEsol": 3.64}, "core's_part_of_a_in_HSE06_MHz": -5.42, "axial_b_MHz": {"HSE06": 5.55, "DD-PBE0": 5.69, "r²SCAN": 6.45, "PBEsol": 6.69}, "principal_values_in_HSE06_MHz": [16.4, -0.26, -0.21], "axis_of_b_in_HSE06": "0.65 -0.65 -0.38", "quadrupole_coupling_eQVzz/h_MHz": {"HSE06": -2.63, "DD-PBE0": -2.6, "r²SCAN": -2.53, "PBEsol": -2.24}, "η_in_HSE06": 0.08}, {"nucleus": "¹⁴N", "count": 4, "place_Å": "-1.84 0.00 -2.82", "from_the_nearest_atom_with_the_most_spin_Å": 2.37, "neighbours": "4 B at 1.54 to 1.58 Å", "spin_on_each_atom": {"HSE06": 0.036, "DD-PBE0": 0.036, "r²SCAN": 0.035, "PBEsol": 0.032}, "spin_in_its_sphere_in_HSE06": {"s": 0.002, "p": 0.03}, "isotropic_a_MHz": {"HSE06": 4.07, "DD-PBE0": 3.91, "r²SCAN": 4.18, "PBEsol": 2.46}, "core's_part_of_a_in_HSE06_MHz": -2.27, "axial_b_MHz": {"HSE06": 2.47, "DD-PBE0": 2.45, "r²SCAN": 2.37, "PBEsol": 2.08}, "principal_values_in_HSE06_MHz": [9.0, 1.69, 1.52], "axis_of_b_in_HSE06": "0.70 -0.39 0.60", "quadrupole_coupling_eQVzz/h_MHz": {"HSE06": 0.42, "DD-PBE0": 0.42, "r²SCAN": 0.42, "PBEsol": 0.42}, "η_in_HSE06": 0.75}, {"nucleus": "¹¹B", "count": 4, "place_Å": "-2.74 0.93 -1.91", "from_the_nearest_atom_with_the_most_spin_Å": 2.95, "neighbours": "4 N at 1.51 to 1.58 Å", "spin_on_each_atom": {"HSE06": -0.004, "DD-PBE0": -0.003, "r²SCAN": -0.004, "PBEsol": -0.002}, "spin_in_its_sphere_in_HSE06": {"s": -0.001, "p": -0.003}, "isotropic_a_MHz": {"HSE06": -4.19, "DD-PBE0": -4.21, "r²SCAN": -5.7, "PBEsol": -4.03}, "core's_part_of_a_in_HSE06_MHz": 0.46, "axial_b_MHz": {"HSE06": 0.63, "DD-PBE0": 0.62, "r²SCAN": 0.58, "PBEsol": 0.53}, "principal_values_in_HSE06_MHz": [-5.3, -4.32, -2.94], "axis_of_b_in_HSE06": "0.94 -0.09 0.32", "quadrupole_coupling_eQVzz/h_MHz": {"HSE06": -0.5, "DD-PBE0": -0.49, "r²SCAN": -0.49, "PBEsol": -0.45}, "η_in_HSE06": 0.81}, {"nucleus": "¹¹B", "count": 2, "place_Å": "2.73 -2.72 -0.10", "from_the_nearest_atom_with_the_most_spin_Å": 4.05, "neighbours": "4 N at 1.53 to 1.58 Å", "spin_on_each_atom": {"HSE06": 0.002, "DD-PBE0": 0.003, "r²SCAN": 0.002, "PBEsol": 0.004}, "spin_in_its_sphere_in_HSE06": {"p": 0.001}, "isotropic_a_MHz": {"HSE06": -2.19, "DD-PBE0": -2.2, "r²SCAN": -3.65, "PBEsol": -2.55}, "core's_part_of_a_in_HSE06_MHz": -0.22, "axial_b_MHz": {"HSE06": 1.02, "DD-PBE0": 1.03, "r²SCAN": 1.08, "PBEsol": 1.09}, "principal_values_in_HSE06_MHz": [-3.33, -3.07, -0.15], "axis_of_b_in_HSE06": "0.57 -0.57 0.59", "quadrupole_coupling_eQVzz/h_MHz": {"HSE06": -0.37, "DD-PBE0": -0.37, "r²SCAN": -0.38, "PBEsol": -0.36}, "η_in_HSE06": 0.77}, {"nucleus": "¹⁴N", "count": 2, "place_Å": "3.64 -3.64 -0.97", "from_the_nearest_atom_with_the_most_spin_Å": 5.15, "neighbours": "4 B at 1.55 to 1.57 Å", "spin_on_each_atom": {"HSE06": 0.011, "DD-PBE0": 0.012, "r²SCAN": 0.016, "PBEsol": 0.019}, "spin_in_its_sphere_in_HSE06": {"s": 0.001, "p": 0.009}, "isotropic_a_MHz": {"HSE06": 1.43, "DD-PBE0": 1.45, "r²SCAN": 2.14, "PBEsol": 1.55}, "core's_part_of_a_in_HSE06_MHz": -0.72, "axial_b_MHz": {"HSE06": 0.79, "DD-PBE0": 0.82, "r²SCAN": 1.1, "PBEsol": 1.22}, "principal_values_in_HSE06_MHz": [3.0, 0.66, 0.63], "axis_of_b_in_HSE06": "0.70 -0.70 -0.15", "quadrupole_coupling_eQVzz/h_MHz": {"HSE06": -0.28, "DD-PBE0": -0.27, "r²SCAN": -0.22, "PBEsol": -0.17}, "η_in_HSE06": 0.03}], "agreement_between_methods": {"about": "Each is against HSE06. The overlap is 1 − Σ|s − s′|/Σ(|s| + |s′|) over all atoms, and is 1 where their spins are the same. The counts and the mean are over the shells above that have a principal value of 5 MHz or more in HSE06, and the mean is of the changes' sizes, in the principal value whose axis lies nearest to that of HSE06's largest. DD-PBE0 has nearly HSE06's share of exact exchange in this host, so their agreement is little test.", "DD-PBE0": {"overlap_of_the_atoms'_spins": 0.99, "shells_with_the_same_sign_of_a": "6 of 6", "same_strongest_shell": true, "mean_change_in_the_largest_principal_value_percent": 2}, "r²SCAN": {"overlap_of_the_atoms'_spins": 0.91, "shells_with_the_same_sign_of_a": "6 of 6", "same_strongest_shell": true, "mean_change_in_the_largest_principal_value_percent": 11}, "PBEsol": {"overlap_of_the_atoms'_spins": 0.82, "shells_with_the_same_sign_of_a": "6 of 6", "same_strongest_shell": true, "mean_change_in_the_largest_principal_value_percent": 25}}, "host_crystal": {"space_group": "F-43m", "primitive_cell_Å": ["1.8049 -1.8049 0.0000", "-1.8049 0.0000 -1.8049", "1.8049 1.8049 0.0000"], "supercell_matrix": [[-3, 0, 3], [-3, 0, -3], [-3, -6, -3]], "nearest_image_Å": 10.8}, "run_times": ["a rough start in PBEsol or PBEsol+U, an HSE06 relaxation, and the couplings in HSE06 and then in the three other methods, in VASP (216 atoms): 2,668 s on 16 vCPUs (AMD EPYC)."]}